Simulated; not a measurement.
{"formula": "MnGeN2", "space_group": "Pna2_1", "property": "refractive index and optical absorption", "method": {"name": "r²SCAN by independent particles, moved to HSE06's gap, without excitons, local fields, phonons or spin–orbit coupling", "program": "dft", "known_error": "We have no test on magnets, and in our tests on 54 other crystals with direct gaps over 1.2 eV, it missed the refractive index measured below the gap by 3% on average."}, "notes": ["In a magnet one shift for all transitions is crude, and those within an ion's own shell, which colour many such crystals, are missing.", "The onsets share the error of HSE06's gap. In our tests on 44 magnetic insulators of 3d metals, HSE06 missed the measured gap, mostly an edge of absorption, by 0.7 eV on average, and was usually too wide.", "The remaining notes are on the crystal's structure and ground state.", "A real form can lie above another if it is made at high pressure or temperature. DFT can also misrank two forms, as r²SCAN puts rutile above anatase, and hcp Co above bcc.", "r²SCAN can choose the wrong magnetic order, or give one to a crystal that really has none."], "caution": "The crystal's structure or ground state is in some doubt; see the notes after the results.", "values": {"refractive_index_at_long_wavelengths": 2.36, "electronic_permittivity": 5.58, "refractive_index_at_589_nm": 2.46, "refractive_index_at_589_nm_by_polarisation": {"along a": 2.46, "along b": 2.44, "along c": 2.47}, "birefringence_at_long_wavelengths": 0.023, "birefringence_at_589_nm": 0.031, "abbe_number": 19, "onset_of_direct_absorption_at_1_per_μm_eV": 3.39, "onset_above_band_gap_eV": 0.58, "onset_of_direct_absorption_at_10_per_μm_eV": 4.17, "direct_absorption_at_589_nm_per_μm": 0, "efficiency_of_an_ideal_solar_cell_0.5_μm_thick_by_direct_absorption_percent": 1.6}, "structure": {"cell": {"a": 5.451, "b": 6.61, "c": 5.256}, "sites": [["Mn", "4a", 0.0781, 0.125, 0], ["Ge", "4a", 0.0722, 0.625, 0.0008], ["N", "4a", 0.0625, 0.6048, 0.355], ["N", "4a", 0.1018, 0.1459, 0.3978]], "relaxed_in": "r²SCAN", "starting_structure": "a calculated one from the Materials Project"}, "ground_state": {"method": "r²SCAN", "program": "dft", "energy_above_hull_meV_per_atom": 7, "magnetic_order": "antiferromagnetic"}, "notes_on_the_results": {"notes": ["Every transition is moved up by 1.18 eV, which makes the least direct gap 3.18 eV, as in HSE06. The band gap in HSE06 is 2.81 eV, and without phonons nothing is absorbed between the two.", "The transition across r²SCAN's least direct gap, at Γ, is weak: its Kane energy 2|p|²/m is 0.08 eV, as a mean over polarisations (0.25 along a, 0.00 along b and 0.00 along c). The first transition at that point whose mean Kane energy is 1 eV or more lies 0.34 eV higher.", "Some polarisation reaches 1 per μm at 3.29 eV, and at 3.51 eV all of them do, a spread of 0.23 eV. By axis, it is first reached at 3.51 eV along a, 3.29 eV along b and 3.41 eV along c.", "Up to 10 eV, the mean ε₂, smoothed, has peaks of 6.5 at 5.4 eV and 7.4 at 8.6 eV.", "Sunlight (AM1.5G) offers 3.0 mA/cm² above the band gap of 2.81 eV, of which a film 500 nm thick on a mirror, with no reflection at its front, absorbs 0.7 by direct transitions. With only the radiative loss of a perfect absorber with that gap, a film's efficiency would be 1.6%. With so indirect a gap a real film also absorbs with a phonon's help, as silicon does, and could be far more efficient.", "The remaining notes are on the crystal's structure and ground state.", "The crystal lies 7 meV per atom above another structure of this formula, one from our own calculations in space group I-42d.", "Without a U, the gap in r²SCAN of a compound with moments on an open d shell can be several times too narrow."]}, "run_times": {"this_property": ["HSE06 single point (16 atoms, 32 k-points, spin-polarised): 23 s on 16 vCPUs (AMD EPYC).", "r²SCAN single point with independent-particle optics, 2 runs (16 atoms, 200 k-points, spin-polarised): 42 s (1 k-point for the optics, 43 empty bands) and 10 min (64 empty bands) on 16 vCPUs (AMD EPYC).", "Together these used 3.0 vCPU-hours."]}}